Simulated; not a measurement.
{"formula": "YMg2Ni", "space_group": "Cmcm", "property": "optical response and colour of a metal", "method": {"name": "r²SCAN", "program": "dft", "known_error": "In our tests on 21 metals, its reflectance near 633 nm missed the measured one by 4 percentage points in the median, but by 19 to 28 in copper, TiN and AuAl₂, and in an earlier test by 38 in VN."}, "notes": ["The spectrum is that of independent particles, without local fields or spin–orbit coupling. The free electrons' damping isn't calculated, but taken as 0.1 eV. The transitions between bands are smeared by 0.1 eV, and their lifetimes, which would smooth peaks and dips, are left out.", "A reflectance is a flat surface's at normal incidence, and the colour is that of its mirror reflection in daylight. They and ε are means over polarisations. The film is free-standing and has that mean ε, and the sunlight is AM1.5G. The sphere is far smaller than the wavelength, and a value for a range is a mean over photon energy.", "The lowest plasmon is taken as the first energy at which ε₁ rises through zero with an ε₂ under 2, or under 5 if that zero is sharp. The strongest peak of energy loss can lie far higher. Over 8 eV ε₁ often grazes zero, so the plasmon can be many eV wide, and another zero could have counted. Its energy hasn't been tested against measurement."], "structure": {"cell": {"a": 4.048, "b": 9.921, "c": 8.233}, "sites": [["Y", "4c", 0, 0.0607, 0.25], ["Mg", "8f", 0, 0.3477, 0.056], ["Ni", "4c", 0, 0.764, 0.25]], "relaxed_in": "r²SCAN", "starting_structure": "a calculated one from the Open Quantum Materials Database"}, "values": {"unscreened_plasma_energy_of_free_electrons_eV": 3.5, "least_unscreened_plasma_energy_over_polarisations_eV": 2.84, "polarisation_of_plasmon_and_onset": "along a", "lowest_plasmon_eV": 12.47, "interband_onset_eV": null, "reflectance_percent": {"450 nm": 69, "550 nm": 64, "633 nm": 61, "650 nm": 60}, "permittivity_at_633_nm": {"ε1": -5.4, "ε2": 22}, "interband_ε2": {"0.5 eV": 89, "0.75 eV": 55, "1 eV": 30, "1.25 eV": 24, "1.5 eV": 23, "2 eV": 22, "3 eV": 6.7, "5 eV": 4.0}, "plasmonic_quality_−ε1/ε2_at_633_nm": 0.25, "colour_CIELAB": {"L*": 84, "a*": -1, "b*": -3, "C*": 4}, "sunlight_absorbed_by_an_opaque_piece_percent": 35, "daylight_through_a_10_nm_film_percent": 21, "width_of_hyperbolic_range_eV": 0.0, "absorption_of_a_small_sphere_in_water_um2_per_um3": {"400 to 700 nm": 19, "700 to 1350 nm": 5.5}, "mean_interband_ε2_from_800_to_2500_nm": 40}, "ground_state": {"method": "r²SCAN", "program": "dft", "energy_above_hull_meV_per_atom": 8, "magnetic_order": "none"}, "notes_on_the_results": {"notes": ["The free electrons' plasma energy is 3.50 eV (4.3 along a, 2.8 along b and 3.2 along c). The plasmon is given for light polarised along a, where the crystal conducts best. With the transitions between bands, the lowest plasmon lies at 12.47 eV, where that polarisation's ε₁ rises through zero and ε₂, with the free electrons' part, is 0.45.", "For light polarised along a, the ε₂ of the transitions between bands is already over 1 at 0.3 eV, the lowest energy that is looked at, so no onset is given. A clear window, in which it stays under 1 just above the plasmon, is looked for only where the plasmon lies under 5 eV.", "At 633 nm, depending on the polarisation, it reflects 62% along a, 59% along b and 60% along c, a contrast of 3 points.", "The absorption of a small sphere of it in water has no strong, clear peak between 0.5 and 5 eV, but rises to 119 μm² per μm³ by 5 eV. The sphere's plasmon needs ε₁ near −3.5 and a small ε₂."]}, "run_times": {"this_property": ["r²SCAN single point with independent-particle optics (8 atoms, 432 k-points, 68 empty bands, k·p interpolation between the k-points): 20 min on 4 vCPUs (AMD EPYC)."]}}